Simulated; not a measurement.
{"property": "how strain changes a hop's barrier", "host": "fluorite-type CaF2", "formula": "CaF2", "defect": "an interstitial Br", "symbol": "Br_i", "method": "Plane-wave PAW DFT, in a supercell of 120 sites with one k-point away from Γ, Gaussian smearing of 0.01 eV and no symmetry, at 0 K and without vibrations, dispersion or spin–orbit coupling. The starts are the lowest form and the highest saddle of the lowest path for long-range travel that a search with elastic bands had found in r²SCAN, without strain and with an older build. r²SCAN relaxed the atoms to 0.005 eV/Å without strain, and to 0.01 at each strain of the series. The saddle, to twice those forces, came from a minimum-mode search that tested its curvature and order once but not its ends, and was mostly followed by relaxations across that mode and our own Newton steps along it. HSE06, PBEsol and DD-r²SCAN each moved the atoms again, without strain. Each method has its own lattice and elastic constants, and its cutoff's middle is 570 eV in r²SCAN, 510 eV in HSE06, 510 eV in PBEsol and 570 eV in DD-r²SCAN. DD-r²SCAN is a dielectric-dependent global hybrid on r²SCAN, whose 45.6% of exact exchange is the inverse of r²SCAN's optical permittivity. Each relaxed cell was searched for lower electronic states. A strained one starts from the unstrained structure and magnetic order, so another form may come lower under strain. Dipoles come from the stress less the perfect supercell's, averaged over the defect's own symmetry. Charged formation energies have Kumagai and Oba's correction, with r²SCAN's static permittivity and its slope in the strain. Their dipoles take the band edge's own slope, in place of the program's estimated offset. A barrier is a plain difference of energies.", "known_error": "This kind missed its check against measurements. The main methods missed five measured migration volumes, all small, by 93% of their mean size on average. Only one was in a host with a gap, germanium, where r²SCAN has the right sign but over twice the size. No saddle's anisotropy was checked. A migration volume can depend on the supercell's size, mostly in oxides and Ge. In r²SCAN a larger supercell changed 13 of 77 migration volumes by over 10% and 0.5 Å³, with a median of 19% among those. Ten of them were among the 32 in oxides, and two among the five in Ge.", "definitions": "Strain and stress are positive in tension. The conventional cell's a lies along x and its b in the plane of x and y, and tensors are listed as xx, yy, zz, yz, xz and xy. The elastic dipole is minus the formation energy's slope in the strain, with the atoms' chemical potentials fixed. The relaxation volume is that energy's slope in the pressure, where 1 Å³ is 6.24 meV/GPa. It's the crystal's change of volume at a fixed number of sites. An atom's listed neighbours are only its nearest, and may leave out bonds that are over about a tenth longer. A charged defect's values depend on where its electrons go, and have the Fermi level tied to the valence band's top unless they name the conduction band. Where a strain splits either edge, dipoles and slopes take its mean. The barrier is the saddle's energy over the lowest form's, which needn't lie beside it, and leaves out the defect's formation. The migration dipole is the saddle's less the mean over the lowest form's orientations, and a positive migration volume means that pressure raises the barrier. Under biaxial strain the crystal is a film on the named plane with a free face, and under uniaxial stress a bar along the named direction with free sides, both by linear elasticity. Slopes are for the printed orientation under each equivalent plane or direction. The series takes at each sign the one that lowers the energy most, as if the defect could turn, and does so for the form and the saddle separately, so it gives the easiest copy of this hop, which needn't be enough for long-range travel. The barrier's slopes hold only while a strain splits the lowest form's orientations by less than kT.", "notes": ["In its lowest form the added Br has taken a site of F, and the atom between the sites is the F that it ousted.", "This charge needn't be the stable one at a given Fermi level.", "The series changes the barrier by more than the margin at which the search met another path's top. No such rival was strained, so at the larger strains this needn't be the barrier to travel.", "Without strain, one such path runs only within one plane, or any equivalent one, and the search found none as low that spreads further.", "HSE06 has no value for the saddle, since an atom moved 0.53 Å from r²SCAN's structure.", "PBEsol has no value for the saddle, since an atom moved 0.42 Å from r²SCAN's structure.", "At a volume change of -1.5% in r²SCAN, the saddle may have changed its form, as an atom moved 0.55 Å.", "At a volume change of +1.5% in r²SCAN, the saddle may have changed its form, as an atom moved 0.36 Å.", "At a biaxial strain of -2% in r²SCAN, the saddle may have changed its form, as an atom moved 0.55 Å.", "At a biaxial strain of -1% in r²SCAN, the saddle may have changed its form, as an atom moved 0.55 Å.", "At a uniaxial strain of -1% in r²SCAN, the saddle may have changed its form, as an atom moved 0.35 Å."], "host_crystal": {"space_group": "Fm-3m", "a_b_c_Å": {"r²SCAN": [5.438, 5.438, 5.438], "HSE06": [5.468, 5.468, 5.468], "PBEsol": [5.42, 5.42, 5.42], "DD-r²SCAN": [5.404, 5.404, 5.404]}, "volume_per_atom_Å3": {"r²SCAN": 13.4, "HSE06": 13.62, "PBEsol": 13.27, "DD-r²SCAN": 13.15}, "bulk_modulus_GPa": {"r²SCAN": 89, "HSE06": 83, "PBEsol": 86, "DD-r²SCAN": 95}, "elastic_constants_in_r²SCAN_GPa": {"C11": 172, "C12": 48, "C44": 35}, "band_gap_eV": {"r²SCAN": 8.03, "HSE06": 9.34, "PBEsol": 7.24, "DD-r²SCAN": 12.89}, "gap_under_pressure_meV_per_GPa": {"r²SCAN": 67.1, "HSE06": 76.0, "PBEsol": 67.5, "DD-r²SCAN": 70.9}}, "lowest_form": {"charge": -1, "net_spin_μB": 0, "structure_in_r²SCAN": {"point_group_within_0.1_Å": "1", "in_words": "One Br has 4 Ca at 2.58 to 2.70 Å, 4 F at 2.84 to 2.85 Å and 3 F at 3.02 to 3.07 Å, and lies 0.28 Å from a site of F, which in the perfect crystal has 4 neighbours at a mean 2.35 Å. One F lies between the sites, with 7 F at 2.39 to 2.59 Å, 3 Ca at 2.45 to 2.51 Å, 2 Ca at 2.67 to 2.76 Å and 1 Br at 2.85 Å. The host's other largest moves are F by 0.52 Å, Ca by 0.51 Å, Ca by 0.39 Å and F by 0.35 Å.", "nearest_atoms_Å": ["F -0.83 -0.80 -0.84", "Br 0.83 0.80 0.84", "F -2.25 -2.20 -2.16", "Ca -0.81 -0.73 -3.29", "Ca -0.80 -3.29 -0.69", "F 0.65 -2.25 -2.23", "F -2.27 0.76 -2.17", "F 0.64 0.70 -2.21", "Ca -3.33 -0.72 -0.69", "F 0.64 -2.21 0.71", "F -2.23 -2.14 0.82", "Ca 2.30 2.40 2.23", "F -2.23 0.71 0.73", "Ca 1.84 -0.93 -0.92", "Ca -0.90 -0.82 2.12", "Ca -0.93 1.96 -0.85", "F 0.44 0.53 3.64", "F 0.80 3.65 0.86", "F 3.67 0.99 0.96"]}, "Bader_charges_and_volumes_in_r²SCAN": "Br -0.69 e and 27.5 Å³; F -0.84 e and 11.2 Å³; the perfect host's Ca +1.69 e and 11.3 Å³; the perfect host's F -0.85 e and 14.4 Å³", "elastic_dipole_eV": {"r²SCAN": [20.6, 21.7, 21.8, 3.2, 2.4, 4.1], "HSE06": [20.9, 20.9, 21.3, 2.6, 2.6, 4.1], "PBEsol": [19.7, 20.5, 20.6, 2.8, 2.2, 3.8], "DD-r²SCAN": [21.7, 22.8, 23.0, 3.5, 2.6, 4.5]}, "relaxation_volume_Å3": {"r²SCAN": 38.3, "HSE06": 40.4, "PBEsol": 37.6, "DD-r²SCAN": 38.1}, "relaxation_volume_with_the_Fermi_level_at_the_conduction_band_Å3": {"r²SCAN": 27.6, "HSE06": 28.2, "PBEsol": 26.8, "DD-r²SCAN": 26.7}}, "saddle": {"charge": -1, "net_spin_μB": 0, "structure_in_r²SCAN": {"point_group_within_0.1_Å": "2", "in_words": "One Br lies between the sites, with 2 Ca at 2.55 Å, 6 F at 2.83 to 2.99 Å and 2 Ca at 2.97 to 3.04 Å. One F lies between the sites, with 3 Ca at 2.36 to 2.40 Å, 3 F at 2.42 to 2.48 Å and 3 F at 2.65 to 2.79 Å. One F lies between the sites, with 3 Ca at 2.32 to 2.38 Å, 3 F at 2.41 to 2.47 Å and 2 F at 2.66 to 2.70 Å. A site of F, which in the perfect crystal has 4 neighbours at a mean 2.35 Å, is empty, with 2 Ca at 2.30 Å, 1 Ca at 2.71 Å and 1 Ca at 2.93 Å from its middle. A site of F, which in the perfect crystal has 4 neighbours at a mean 2.35 Å, is empty, with 2 Ca at 2.29 to 2.31 Å, 1 Ca at 2.71 Å and 1 Ca at 2.93 Å from its middle. The host's other largest moves are Ca by 0.59 Å, Ca by 0.59 Å, F by 0.39 Å and F by 0.39 Å.", "nearest_atoms_Å": ["F -1.02 -1.19 -2.43", "F 1.17 0.98 2.42", "Br -0.31 0.33 -0.03", "Ca -1.15 1.33 2.72", "Ca 1.30 -1.45 -2.70", "Ca -1.32 1.17 -2.69", "Ca 1.48 -1.30 2.74", "Ca 1.88 1.62 0.24", "Ca -1.60 -1.86 -0.20", "F -0.01 -0.16 4.19", "F 0.18 0.04 -4.13", "F 0.10 -3.01 -1.27", "F 3.06 -0.06 1.31", "F 0.18 2.96 1.30", "F -2.96 -0.17 -1.26", "F 0.14 -2.86 -4.13", "F -2.70 -0.03 -4.11", "F 2.87 -0.10 4.16", "F 0.04 2.73 4.14", "F -2.70 -0.14 1.48"]}, "Bader_charges_and_volumes_in_r²SCAN": "Br -0.71 e and 28.3 Å³; F -0.85 e and 12.0 Å³; F -0.84 e and 12.1 Å³", "elastic_dipole_eV": {"r²SCAN": [19.7, 19.7, 14.4, 0.4, 0.4, 5.7], "DD-r²SCAN": [20.5, 20.5, 14.8, 0.5, 0.5, 6.2]}, "relaxation_volume_Å3": {"r²SCAN": 32.1, "DD-r²SCAN": 31.5}, "relaxation_volume_with_the_Fermi_level_at_the_conduction_band_Å3": {"r²SCAN": 21.4, "DD-r²SCAN": 20.1}}, "hop": {"largest_moves_between_its_ends": "Br by (-0.3, -0.3, 2.4) Å, F by (1.3, 1.3, 1.2) Å and F by (1.3, 1.3, 1.2) Å", "barrier_eV": {"r²SCAN": 0.32, "DD-r²SCAN": 0.33}, "migration_dipole_eV": {"r²SCAN": [-1.7, -1.7, -6.9, 0.4, 0.4, 5.7], "DD-r²SCAN": [-1.9, -1.9, -7.7, 0.5, 0.5, 6.2]}, "migration_volume_Å3": {"r²SCAN": -6.1, "DD-r²SCAN": -6.5}, "slopes_of_the_barrier": {"meV_per_%_of_biaxial_strain": {"(0 0 1)": {"r²SCAN": -5, "DD-r²SCAN": -5}, "(0 1 0), (1 0 0)": {"r²SCAN": 76, "DD-r²SCAN": 85}}, "meV_per_%_of_strain_under_uniaxial_stress": {"[1 1 0]": {"r²SCAN": -85, "DD-r²SCAN": -91}, "[1 -1 0]": {"r²SCAN": 82, "DD-r²SCAN": 88}, "[1 0 -1], [0 1 -1]": {"r²SCAN": 26, "DD-r²SCAN": 31}, "[0 1 1], [1 0 1]": {"r²SCAN": 14, "DD-r²SCAN": 16}}}, "classical_rates_with_an_assumed_prefactor_of_1e13_per_s": {"at_400_°C": {"log10_of_hops_per_s": {"r²SCAN": 10.6, "DD-r²SCAN": 10.5}, "factor_at_1_GPa_of_pressure": {"r²SCAN": 1.9, "DD-r²SCAN": 2.0}, "range_of_the_methods_in_decades": 0.1}}}, "agreement_of_the_methods": "Each of the defect's volumes and slopes has 2 to 4 methods. Of the 10 that aren't close to zero, they agree on every sign, and their range is a median 6% of the largest size.", "series_in_r²SCAN": {"hydrostatic_pressure": {"volume_change_%": [-1.5, 0.0, 1.5], "pressure_GPa": [1.39, 0.0, -1.29], "lowest_form": {"mean_distance_from_Br_to_its_4_nearest_Ca_Å": [2.64, 2.66, 2.677]}, "saddle": {"mean_distance_from_Br_to_its_2_nearest_Ca_Å": [2.52, 2.552, 2.615]}, "barrier_eV": [0.253, 0.318, 0.349]}, "biaxial_strain_on_(0 0 1)_unless_another_is_named": {"strain_%": [-2.0, -1.0, 0.0, 1.0, 2.0], "stress_GPa": [-4.1, -1.99, 0.0, 1.87, 3.64], "volume_change_per_unit_strain": 1.44, "lowest_form": {"plane": ["(0 0 1)", "(0 0 1)", null, "(1 0 0)", "(1 0 0)"], "mean_distance_from_Br_to_its_4_nearest_Ca_Å": [2.638, 2.643, 2.66, 2.678, 2.697]}, "saddle": {"plane": ["(0 1 0)", "(0 1 0)", null, "(0 0 1)", "(0 0 1)"], "mean_distance_from_Br_to_its_2_nearest_Ca_Å": [2.519, 2.524, 2.552, 2.569, 2.586]}, "barrier_eV": [0.117, 0.224, 0.318, 0.325, 0.333]}, "uniaxial_stress_along_[1 1 0]_unless_another_is_named": {"strain_%": [-1.0, 0.0, 1.0], "stress_GPa": [-1.04, 0.0, 1.02], "volume_change_per_unit_strain": 0.38, "lowest_form": {"direction": ["[1 -1 0]", null, "[1 1 0]"], "mean_distance_from_Br_to_its_4_nearest_Ca_Å": [2.661, 2.66, 2.671]}, "saddle": {"direction": ["[1 -1 0]", null, "[1 1 0]"], "mean_distance_from_Br_to_its_2_nearest_Ca_Å": [2.536, 2.552, 2.548]}, "barrier_eV": [0.296, 0.318, 0.295]}}, "run_times": ["r²SCAN relaxation and search for lower states of the perfect supercell, in the DFT code (120 atoms): 142 s on 8 vCPUs (AMD EPYC).", "r²SCAN relaxation and search for lower states, in the DFT code (121 atoms): 197 s on 8 vCPUs (AMD EPYC 9755).", "r²SCAN relaxations and searches for lower states under strain of the perfect supercell, in the DFT code, 6 runs (120 atoms): 189 to 493 s each on 8 vCPUs (AMD EPYC).", "r²SCAN relaxations and searches for lower states under strain, in the DFT code (121 atoms): 1,531 s on 8 vCPUs (AMD EPYC 9755).", "r²SCAN saddle search and search for lower states, in the DFT code (121 atoms): 644 s on 8 vCPUs (AMD EPYC 9755).", "r²SCAN saddle searches and searches for lower states under strain, in the DFT code (121 atoms): 4,013 s on 8 vCPUs (AMD EPYC 9755).", "HSE06 relaxation and search for lower states of the perfect supercell, in the DFT code (120 atoms): 22 s on one H200.", "HSE06 relaxation and search for lower states, in the DFT code (121 atoms): 27 s on one H100.", "HSE06 saddle search and search for lower states, in the DFT code (121 atoms): 59 s on one H100.", "PBEsol relaxation and search for lower states of the perfect supercell, in the DFT code (120 atoms): 75 s on 8 vCPUs (AMD EPYC).", "PBEsol relaxation and search for lower states, in the DFT code (121 atoms): 102 s on 8 vCPUs (AMD EPYC 9755).", "PBEsol saddle search and search for lower states, in the DFT code (121 atoms): 479 s on 8 vCPUs (AMD EPYC 9755).", "DD-r²SCAN relaxation and search for lower states of the perfect supercell, in the DFT code (120 atoms): 37 s on one H200.", "DD-r²SCAN relaxation and search for lower states, in the DFT code (121 atoms): 33 s on one H100.", "DD-r²SCAN saddle search and search for lower states, in the DFT code (121 atoms): 36 s on one H100."]}